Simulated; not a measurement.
{"film": "amorphous In–Ga–Zn oxide (In:Ga:Zn = 2:1:3)", "defect": "one added H", "method": "Plane-wave PAW DFT in VASP 6.6.1, with the potentials In_d, Ga_d_GW, Zn, O and H, at 450 eV, in a periodic amorphous cell of about 72 metal atoms, made self-consistent at the one k-point (¼, ¼, ¼). Each run begins with a rough one in PBEsol, which in a charged cell gives a BRMIX warning, as it starts from neutral atoms. Every run is a single point at a structure that r²SCAN relaxed in our DFT code, in a cell that a learned potential had quenched. A defect's structure is a minimum from a search about one site. It needn't be the lowest there, nor its charge the stable one. The cell has one defect for about 100 O, and a uniform background cancels any charge. Its O are matched to the perfect film's by the least movement, which also names any vacant site, and a distance from the defect is from the nearest of that site and its H. r²SCAN and LAK are meta-GGAs, and HSE06 is a screened hybrid. A shift is a core electron's binding energy, as XPS sees it, less its element's mean in the perfect cell. An initial-state shift has no hole, and is that of the depth of r²SCAN's 1s level, for the metals too. A shift with the hole comes from the cost in total energy of taking an electron from one atom's O 1s, In 3d, Ga 2p or Zn 2p shell and out of the cell, while the valence electrons relax, without spin, and the atoms and the other core electrons are held. That cost less the 1s level's depth is set against its mean over eight O, or two atoms of that metal, drawn at random from the perfect cell, and the difference is added to the initial-state shift. A defect's cell is aligned with the perfect one on the levels of the half of the atoms that lie furthest from the defect. The atoms described are any hydroxyl's O, the nearest metal to any H on metal and, where electrons are trapped, the nearby metal or pair of metals whose spheres gain most s electrons in r²SCAN. Beside an H, those must also match the metals that hold the electrons in our DFT code. If that leaves no O or no metal, the most changed one is added, which is that within 4 Å whose 1s level the defect moves most, up or down. In, Ga and Zn count as bonded to O within 2.65, 2.35 and 2.5 Å, and to H within 2.45, 2.2 and 2.25, and H to O within 1.3.", "film's_making": "The film is modelled by 7 cubic, periodic and stoichiometric cells of 162 atoms, with no surface and no hydrogen of their own. A learned potential cooled each from a melt, at 10 K/ps from 1,900 to 700 K, at no pressure. 3 more of this film's cells were dropped for beginning to crystallise. r²SCAN relaxed the cells to zero pressure, though a cube keeps a shear stress of about 1 GPa, and aged them: it put a vacancy (neutral, and +2) or a proton at each O, or a hydride beside each metal atom, relaxed, undid that and relaxed again, and kept any form that was over 0.04 eV lower with no O–O or metal–metal bond. A wider search can still find lower ones. A sputtered or ALD film isn't made so, and its structure may differ.", "known_errors": "An initial-state shift can have the wrong sign beside a defect: in our first 450 or so defects, r²SCAN's hole added 0.4 to 1.0 eV at a hydroxyl, and took 0.3 to 1.0 eV from a metal with trapped electrons, 0.2 ± 0.1 from a hydride's metal and 0.1 ± 0.2 from an O beside a vacancy. Beside a charged defect that was alone, with no free carriers, the shifts would be roughly 0.2 eV higher for each positive charge and lower for each negative one, which can be 100% of them, and that isn't added. The few drawn atoms leave the zero of the shifts with a hole unsure by about 0.04 eV, or 8% of a shift of 0.5 eV. In five defects' cells, a cutoff of 600 eV or four k-points moved r²SCAN's shifts by at most 0.01 eV, or 2% of their mean size. Between gases, such shifts were within about 5% of those of PySCF with all electrons, though each metal had only two or three gases. No larger cell was tried, and no second code has repeated a film.", "lab_check": "Against hydroxyls' measured O 1s shifts in eight crystalline hydroxides and oxyhydroxides, r²SCAN's were 14% (0.16 eV) off on average, mostly too small, which passes our bar of 25%. LAK's and HSE06's were 12% off. In amorphous InGaZnO₄, ZnGa₂O₄ and ZnAl₂O₄, seven separations of O 1s from a metal's line, less the same in that metal's own oxide, were 92% (0.23 eV) off in r²SCAN, which misses that bar, though the sources themselves scatter by 0.1 to 0.3 eV. The shifts of metal–metal bonds in GaSe and InSe had the right sign and were 33% too small, but are too few for a test. No shift at a vacancy or a hydride was checked.", "series": "XPS shifts: added H atoms in amorphous In–Ga–Zn oxide (In:Ga:Zn = 2:1:3)", "cell": {"name": "cell 1, site 117", "atoms_with_no_defect": "In24 Ga12 Zn36 O90", "side_Å": 12.56, "film's_density_g/cm³": 6.06}, "charge": "−1", "hydrogen_is": "H on metal", "atoms_within_4_Å_of_the_defect_or_described_below,_by_their_numbers_in_this_cell,_xyz_in_Å": "H 162: 0.00 0.00 0.00; Zn 46: -0.76 0.09 1.42; Zn 42: -0.68 1.42 -1.00; Zn 48: 0.57 -1.27 -1.60; Zn 59: 1.77 1.00 1.11; O 79: 0.51 2.29 0.38; O 97: 0.69 0.61 -2.22; O 119: -0.98 -1.94 1.03; O 91: -2.49 0.31 -1.00; O 81: 2.03 -0.82 1.61; Zn 58: 0.92 -2.62 1.10; In 18: -2.42 -1.84 -0.56; O 117: -1.14 -1.82 -2.23; O 154: 1.80 -2.43 -0.69; O 72: -2.13 1.60 1.73; O 96: 3.24 0.68 -0.23; O 99: -0.96 -0.26 3.25; Zn 67: 2.51 1.28 -1.95; O 124: -1.92 3.05 -1.23; In 16: 3.59 -1.40 0.03; In 19: -3.42 1.91 -0.03", "about_this_form": ["This form came from a search for H on metal, which usually isn't the lowest at this charge: in r²SCAN a hydroxyl beside a metal–metal bond is often lower."], "atoms": [{"line": "O 1s of atom 79", "is": "the most changed O within 4 Å", "neighbours_(and_how_many_O_each_metal_has)": "Zn at 1.94 Å (4 O), Zn at 2.02 Å (4 O), In at 2.05 Å (5 O)", "from_the_defect_Å": 2.37, "in_the_perfect_film": "Zn at 1.95 Å (4 O), Zn at 1.99 Å (4 O), Zn at 2.08 Å (4 O), In at 2.27 Å (6 O)", "moved_from_there_Å": 0.49, "initial-state_shift_in_r²SCAN_eV": -0.32, "of_which_the_change_from_the_perfect_film_eV": -0.49, "shift_with_the_hole_eV": {"r²SCAN": -0.55, "LAK": -0.59, "HSE06": -0.56}}, {"line": "Zn 2p of atom 46", "is": "the nearest metal to an H on metal", "neighbours": "O at 1.87, 2.06 and 2.09 Å; H at 1.61 Å; nearest metal Zn at 2.70 Å", "from_the_defect_Å": 1.61, "in_the_perfect_film": "O at 1.90, 1.98, 2.01 and 2.08 Å; nearest metal Zn at 2.71 Å", "moved_from_there_Å": 0.27, "initial-state_shift_in_r²SCAN_eV": 0.44, "of_which_the_change_from_the_perfect_film_eV": 0.48, "shift_with_the_hole_eV": {"r²SCAN": -0.07, "LAK": -0.1, "HSE06": -0.12}}], "other_atoms_within_4_Å": {"columns": "the atom (and its neighbours), its distance from the defect in Å, its initial-state shift in r²SCAN, and the change in that from the perfect film, in eV", "rows": ["Zn 42 (4 O and 1 H, was 4 O) 1.86 0.11 -0.15", "Zn 48 (4 O and 1 H, was 4 O) 2.12 -0.11 -0.03", "Zn 59 (4 O) 2.31 0.28 -0.01", "O 97 (InZn3) 2.40 0.31 -0.26", "O 119 (In2Zn2) 2.41 -0.65 -0.41", "O 91 (In3Zn) 2.70 -0.39 -0.19", "O 81 (InZn3) 2.72 -0.67 0.05", "Zn 58 (5 O) 2.99 -0.29 -0.04", "In 18 (6 O) 3.09 -0.91 0.02", "O 117 (In2Zn) 3.09 -0.91 -0.04", "O 154 (InGaZn2) 3.10 -0.09 -0.03", "O 72 (In3Zn) 3.18 -0.31 -0.28", "O 96 (InZn3) 3.32 -0.10 0.03", "O 99 (In2Zn2, was InZn3) 3.40 -0.93 0.09", "Zn 67 (4 O) 3.42 -0.10 -0.02", "O 124 (In2Zn2) 3.81 0.19 -0.17", "In 16 (7 O) 3.86 -0.22 0.04", "In 19 (6 O) 3.92 -0.39 -0.17"]}, "initial-state_shifts_in_r²SCAN_of_the_cell's_90_O": {"mean_change_from_the_perfect_film_of_the_11_within_4_Å_eV": -0.15, "greatest_eV": {"here": 0.68, "at_the_same_sites_in_the_perfect_film": 0.59}, "number_over_+0.8_eV": {"here": 0, "at_the_same_sites_in_the_perfect_film": 0}}, "rough_addition_to_the_shifts_beside_the_defect_if_it_were_alone,_with_no_background_or_free_carriers,_as_a_point_charge_in_the_film's_calculated_static_permittivity_eV": -0.18, "mean_seconds_for_one_hole_on_16_vCPUs,_with_the_last_two_starting_from_r²SCAN's_orbitals": {"the start in PBEsol": 230, "r²SCAN": 396, "LAK": 486, "HSE06": 2701}, "run_times": ["r²SCAN ground state, with core levels and field gradients, in VASP, 2 runs (162 to 163 atoms): 641 to 709 s each on 16 vCPUs (AMD EPYC).", "single points with a core hole in r²SCAN, then LAK, then HSE06, in VASP, 2 runs (163 atoms): 3,690 to 3,937 s each on 16 vCPUs (Intel Xeon).", "LAK ground state, with core levels and field gradients, in VASP (163 atoms): 737 s on 16 vCPUs (Intel Xeon).", "HSE06 ground state, with core levels and field gradients, in VASP (163 atoms): 3,306 s on 16 vCPUs (Intel Xeon)."]}